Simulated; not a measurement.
{"formula": "CsNpBr4", "space_group": "Cmcm", "property": "electric field gradients and quadrupole couplings", "method": {"name": "r²SCAN+U (U = 1 eV on Np)", "program": "dft", "known_error": "In our tests on 74 crystals, none a known magnet or with a U, 83 quadrupole couplings lay typically 10% from the measured ones, but small ones can be far off, and in four salts with nearly degenerate d orbitals Fe's Mössbauer splittings were mostly 1.6 to 3 times too large."}, "notes": ["The gradients are for atoms at rest. Vzz is the tensor's principal value of largest size. A coupling is the size of eQVzz/h, for the isotope's tabulated quadrupole moment Q (Stone, IAEA, INDC(NDS)-0833, 2021). A site's number counts its element's sites in the structure's order.", "Spin–orbit coupling is left out, which can move the gradients at and beside Np. In our tests it moved some heavy elements' by next to nothing, and Bi's in Bi₂Se₃ by over half.", "The gradients are those of the magnetic state, whose order, uneven filling of the orbitals or slight distortion can give a site a gradient or an asymmetry that the structure's symmetry forbids. Where it makes a site's atoms differ, the largest is given. An NQR line leaves out the hyperfine field of that order, which would split it.", "The remaining notes are on the crystal's structure and ground state.", "The ground state's moments on neptunium are the spins alone, without the orbital moments that spin–orbit coupling brings. The real moments on neptunium, and their order, may be quite different, or they may vanish.", "r²SCAN+U can choose the wrong magnetic order, or give one to a crystal that really has none."], "caution": "The crystal's structure or ground state is in some doubt; see the notes after the results.", "values": {"sites": {"Cs": {"Vzz_1e21_V_per_m2": 4.72, "asymmetry": 0.74, "isotope": "133Cs", "quadrupole_coupling_size_MHz": 0.391, "highest_NQR_line_MHz": 0.079}, "Np": {"Vzz_1e21_V_per_m2": null}, "Br1": {"Vzz_1e21_V_per_m2": 14.3, "asymmetry": 0.01, "Vzz_axis": "towards a neighbouring Np", "isotope": "79Br", "quadrupole_coupling_size_MHz": 107, "highest_NQR_line_MHz": 53.4}, "Br2": {"Vzz_1e21_V_per_m2": 14.8, "asymmetry": 0.27, "Vzz_axis": "along a (towards a neighbouring Np)", "isotope": "79Br", "quadrupole_coupling_size_MHz": 110, "highest_NQR_line_MHz": 55.9}, "Br3": {"Vzz_1e21_V_per_m2": 6.64, "asymmetry": 0.01, "Vzz_axis": "towards a neighbouring Np", "isotope": "79Br", "quadrupole_coupling_size_MHz": 49.6, "highest_NQR_line_MHz": 24.8}}}, "structure": {"cell": {"a": 5.9, "b": 21.546, "c": 8.342}, "sites": [["Cs", "4c", 0, 0.3345, 0.25], ["Np", "4c", 0, 0.0964, 0.25], ["Br", "4a", 0, 0, 0], ["Br", "4c", 0, 0.5906, 0.25], ["Br", "8f", 0, 0.1864, 0.0046]], "relaxed_in": "r²SCAN+U (U = 1 eV on Np)", "starting_structure": "a calculated one from the Alexandria database"}, "ground_state": {"method": "r²SCAN+U", "program": "dft", "energy_above_hull_meV_per_atom": 52, "magnetic_order": "antiferromagnetic"}, "notes_on_the_results": {"notes": ["In 10²¹ V/m², Vzz comes out as +16.2 (asymmetry 0.66) at Np. That isn't given as a value, since the f shell may be partly filled, and this calculation can't be relied on for which of its orbitals are filled.", "By Löwdin's projections, Br1's p orbital along the axis of Vzz holds 1.70 electrons, and the two across it 1.86 each on average; Br2's p orbital along the axis of Vzz holds 1.70 electrons, and the two across it 1.86 each on average; Br3's p orbital along the axis of Vzz holds 1.74 electrons, and the two across it 1.82 each on average. These counts move charge from anions to cations, so they compare only between sites with like neighbours, and to about 0.03 electron. In our tests an imbalance of under 0.2 electron followed the gradient poorly.", "The remaining notes are on the crystal's structure and ground state.", "The electrons with a U may settle in several states, and this is the lowest that a search found in this cell."]}, "run_times": {"this_property": ["r²SCAN+U single point with electric field gradients (12 atoms, 80 k-points, spin-polarised): 41 s on 16 vCPUs (Intel Xeon).", "r²SCAN+U single point (12 atoms, 80 k-points, spin-polarised): 65 s on 16 vCPUs (Intel Xeon).", "Together these used 28 vCPU-minutes."]}}